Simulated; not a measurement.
{"formula": "Bi3AlMo2O12", "space_group": "C2/c", "property": "electric field gradients and quadrupole couplings", "method": {"name": "r²SCAN", "program": "dft", "known_error": "In our tests on 74 crystals, 83 quadrupole couplings of various elements lay typically 10% from the measured ones, and within 25% four times in five, though small ones can be far off."}, "notes": ["The gradients are for atoms at rest. Vzz is the tensor's principal value of largest size. A coupling is the size of eQVzz/h, for the isotope's tabulated quadrupole moment Q (Stone, IAEA, INDC(NDS)-0833, 2021, and for Bi arXiv:2503.19488). A site's number counts its element's sites in the structure's order. The gradients are calculated with harder PAW data than usual, which can change the gradients at elements other than Bi by about a tenth.", "Spin–orbit coupling is left out, which can move the gradients at and beside Bi. In our tests it moved some heavy elements' by next to nothing, and Bi's in Bi₂Se₃ by over half.", "The remaining notes are on the crystal's structure and ground state.", "With spin–orbit coupling a gap in r²SCAN is usually too narrow, so it needn't be nearer the real one than the gap without."], "caution": "Some of these results are doubtful; see the notes after them.", "structure": {"cell": {"a": 16.849, "b": 11.672, "c": 5.211, "beta": 107.73}, "sites": [["Bi", "4e", 0, 0.1527, 0.25], ["Bi", "8f", 0.1467, 0.3887, 0.3993], ["Al", "4e", 0, 0.6252, 0.25], ["Mo", "8f", 0.1702, 0.1278, 0.9278], ["O", "8f", 0.0461, 0.2965, 0.535], ["O", "8f", 0.0833, 0.4524, 0.9801], ["O", "8f", 0.0926, 0.0471, 0.6964], ["O", "8f", 0.1169, 0.2072, 0.1269], ["O", "8f", 0.2173, 0.2132, 0.7387], ["O", "8f", 0.2493, 0.0413, 0.1463]], "relaxed_in": "r²SCAN", "starting_structure": "a guess, made by putting other elements into another crystal's structure, and relaxing or resizing it with learned potentials"}, "values": {"sites": {"Bi1": {"Vzz_1e21_V_per_m2": -37.1, "asymmetry": 0.36, "Vzz_axis": "along b", "isotope": "209Bi", "quadrupole_coupling_size_MHz": 379, "highest_NQR_line_MHz": 62.5}, "Bi2": {"Vzz_1e21_V_per_m2": -22.9, "asymmetry": 0.83, "Vzz_axis": "at 36° to its shortest bond (to O)", "isotope": "209Bi", "quadrupole_coupling_size_MHz": 234, "highest_NQR_line_MHz": 36.7}, "Al": {"Vzz_1e21_V_per_m2": 1.91, "asymmetry": 0.33, "isotope": "27Al", "quadrupole_coupling_size_MHz": 6.78, "highest_NQR_line_MHz": 1.99}, "Mo": {"Vzz_1e21_V_per_m2": 6.41, "asymmetry": 0.27, "isotope": "95Mo", "quadrupole_coupling_size_MHz": 3.41, "highest_NQR_line_MHz": 1.01}, "O1": {"Vzz_1e21_V_per_m2": -6.83, "asymmetry": 0.21, "isotope": "17O", "quadrupole_coupling_size_MHz": 4.23, "highest_NQR_line_MHz": 1.26}, "O2": {"Vzz_1e21_V_per_m2": -6.71, "asymmetry": 0.16, "isotope": "17O", "quadrupole_coupling_size_MHz": 4.15, "highest_NQR_line_MHz": 1.24}, "O3": {"Vzz_1e21_V_per_m2": 2.08, "asymmetry": 0.9, "isotope": "17O", "quadrupole_coupling_size_MHz": 1.29, "highest_NQR_line_MHz": 0.345}, "O4": {"Vzz_1e21_V_per_m2": 4.15, "asymmetry": 0.9, "isotope": "17O", "quadrupole_coupling_size_MHz": 2.57, "highest_NQR_line_MHz": 0.691}, "O5": {"Vzz_1e21_V_per_m2": -2.43, "asymmetry": 0.62, "isotope": "17O", "quadrupole_coupling_size_MHz": 1.5, "highest_NQR_line_MHz": 0.423}, "O6": {"Vzz_1e21_V_per_m2": 3.3, "asymmetry": 0.79, "isotope": "17O", "quadrupole_coupling_size_MHz": 2.05, "highest_NQR_line_MHz": 0.56}}}, "ground_state": {"method": "r²SCAN", "program": "dft", "energy_above_hull_meV_per_atom": 1, "magnetic_order": "none"}, "notes_on_the_results": {"notes": ["By Löwdin's projections, Bi1's p orbital along the axis of Vzz holds 0.58 electrons, and the two across it 0.47 each on average; Bi2's p orbital along the axis of Vzz holds 0.54 electrons, and the two across it 0.48 each on average. These counts move charge from anions to cations, so they compare only between sites with like neighbours, and to about 0.03 electron. In our tests an imbalance of under 0.2 electron followed the gradient poorly.", "Where the asymmetry is near 1, Vzz's sign and axis say little.", "The remaining notes are on the crystal's structure and ground state.", "The ground state's band edges weren't searched for again with spin–orbit coupling, so its gap with that may be too wide.", "Without spin–orbit coupling, a wide gap in r²SCAN of an oxide of Bi is typically within about 10% of the measured edge of absorption."]}, "run_times": {"this_property": ["r²SCAN single point with electric field gradients (36 atoms, 105 k-points, 800 eV cutoff): 64 s on 16 vCPUs (AMD EPYC).", "r²SCAN single point (36 atoms, 105 k-points): 35 s on 16 vCPUs (AMD EPYC).", "Together these used 26 vCPU-minutes."]}}